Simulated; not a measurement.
{"formula": "La3NiInS7", "space_group": "P6_3", "property": "piezoelectric response", "method": {"name": "r²SCAN, from the Berry phases and stresses of strained cells, the Born charges and the vibrations at Γ, at 0 K, with those charges from Berry phases, and with the electronic permittivity in HSE06, in its magnetic order", "program": "dft", "known_error": "In our tests of r²SCAN on three crystals like wurtzite, d₃₃ was 2 to 20% from the measured one, and a soft crystal's coefficients, or those whose electrons' and atoms' parts largely cancel, can be much further off; none of those tests was on a magnet."}, "notes": ["The coefficients are the independent ones of one domain, in Voigt's notation, with x along a and y in the plane of a and b. e is for a held strain, and d for a free crystal.", "The remaining notes are on the crystal's structure and ground state.", "r²SCAN can choose the wrong magnetic order, or give one to a crystal that really has none."], "caution": "Some of these results are doubtful; see the notes after them.", "values": {"largest_longitudinal_e_C_per_m2": 1.0, "largest_longitudinal_d_pC_per_N": 20.5, "largest_shear_d_pC_per_N": 21.7, "size_of_hydrostatic_d_pC_per_N": 5.9, "largest_longitudinal_g_mV_m_per_N": 118, "largest_thickness_coupling_k2_percent": 7.7, "largest_shear_thickness_coupling_k2_percent": 5.7, "largest_clamped_film_e31f_C_per_m2": 0.59, "largest_harvesting_figure_GPa": 2.1, "e_C_per_m2": {"e14": -0.04, "e15": 0.05, "e31": 0.06, "e33": -1.0}, "d_pC_per_N": {"d14": -1.5, "d15": 1.7, "d31": 7.3, "d33": -20.5}, "elastic_constants_GPa": {"C11": 95.8, "C12": 30.7, "C13": 42.3, "C33": 79.2, "C44": 28.5}}, "structure": {"cell": {"a": 10.111, "c": 6.391}, "sites": [["La", "6c", 0.1541, 0.3734, 0], ["Ni", "2a", 0, 0, 0.3247], ["In", "2b", "1/3", "2/3", 0.4296], ["S", "2b", "1/3", "2/3", 0.806], ["S", "6c", 0.0809, 0.5642, 0.2648], ["S", "6c", 0.0939, 0.2203, 0.5874]], "relaxed_in": "r²SCAN", "starting_structure": "a measured one from the Crystallography Open Database"}, "ground_state": {"method": "r²SCAN", "program": "dft", "energy_above_hull_meV_per_atom": 8, "magnetic_order": "antiferromagnetic"}, "notes_on_the_results": {"notes": ["Perturbation theory here doesn't take r²SCAN with spin, so the electronic permittivity, on which k² and g rest in part, is HSE06's. The field's k-mesh was a little too coarse. So HSE06's response is corrected by half of the change that PBEsol+U shows from that mesh to a converged one, since HSE06's electronic permittivity changed by about that share in our tests. Uncorrected, the mean electronic permittivity is 6.23. In our tests HSE06's electronic permittivity was 5% below the measured one in MnO, and 7 to 25% below PBEsol+U's in four oxides.", "The longitudinal e is largest in size along c, at −1.00 C/m². Of that, −0.08 comes from the electrons with the atoms held, and −0.92 from the atoms' shifts, to which the vibration at 164 cm⁻¹ (69% S and 22% Ni, by kinetic energy) gives −0.74.", "A plate's most nearly longitudinal thickness vibration has a coupling k² of up to 7.7%, with the plate's normal along c. Along it, the static permittivity with the cell held is 17.1, and the stiffness against stretching is 79 GPa. A shear thickness vibration's k² is up to 5.7%, with the normal along any direction 34° from c. Its motion is along (x, y, z) = (0.79, 0.01, −0.61) if the normal lies between x and z, with an e of 0.45 C/m² in size and a stiffness at zero field of 22.9 GPa. The static permittivity along that normal is 16.7.", "In a film that its substrate holds in the plane, the transverse coefficient e₃₁,f, which is the charge on its faces for a stretch in the plane, is up to 0.59 C/m² in size, with the film's normal along c. With that normal, e₃₁,f is +0.59 C/m² for any stretch in the plane. Of the +0.59, +0.03 comes from the electrons with the atoms held, and +0.56 from the atoms' shifts. The harvesting figure e₃₁,f²/ε is up to 2.1 GPa, with the normal along c, where the film's relative permittivity is 18.5.", "In size, the largest longitudinal d is 20.5 pC/N, along c. The largest voltage coefficient g of a plate with electrodes on its faces, which is d over the free crystal's permittivity, both along its normal, is 118 mV m/N, along c. The largest shear coefficient of any cut is 21.7 pC/N in size, with the field along any direction 35° from c, and the shear in a plane that contains the field. The hydrostatic coefficient, which is the polarisation that an equal pressure on all sides gives, is 5.9 pC/N in size. For a field along the polar axis, in whichever sense gives the larger result, the least of the three principal strain coefficients is −7.3 pC/N.", "For comparison, the crystal was relaxed again and calculated wholly in PBEsol, with a U of 6.2 eV on Ni. Its volume there is 4.3% smaller. That gives a largest longitudinal e of 1.31 C/m² and d of 42.0 pC/N. That relaxation, and any run in PBEsol with phonons or Berry phases, count in this record's times, but not in its values.", "The remaining notes are on the crystal's structure and ground state.", "Without a U, the gap in r²SCAN of a compound with moments on an open d shell can be several times too narrow."]}, "run_times": {"this_property": ["r²SCAN finite-difference Γ-point phonons with their ground state (24 atoms, 45 k-points, spin-polarised): 31 min on 16 vCPUs (AMD EPYC).", "r²SCAN single point with Berry-phase polarisation, 30 runs (24 atoms, spin-polarised): from 2.3 min (45 k-points) to 8.1 min (96 k-points) on 16 vCPUs (AMD EPYC), summing to 1.7 h.", "HSE06 single point (24 atoms, 12 k-points, spin-polarised): 89 s on 16 vCPUs (AMD EPYC).", "HSE06 DFPT permittivity and Born charges with their ground state (24 atoms, 12 k-points, spin-polarised): 33 min on 32 vCPUs (AMD EPYC).", "PBEsol+U single point (24 atoms, 36 k-points, spin-polarised): 54 s on 4 vCPUs (AMD EPYC).", "PBEsol+U single point, 2 runs (24 atoms, 96 k-points, spin-polarised): 38 to 42 s each on 16 vCPUs (AMD EPYC).", "PBEsol+U single point with band energies, 4 runs (24 atoms, 96 k-points, spin-polarised): from 56 s (bands at 32 k-points) to 68 s (bands at 35 k-points) on 16 vCPUs (AMD EPYC), summing to 4.2 min.", "PBEsol+U DFPT permittivity and Born charges with their ground state (24 atoms, 12 k-points, spin-polarised): 3.0 min on 16 vCPUs (AMD EPYC).", "PBEsol+U DFPT permittivity and Born charges with their ground state (24 atoms, 45 k-points, 288-point k-mesh for the field's response in a reduced basis, spin-polarised): 8.4 min on 32 vCPUs (AMD EPYC).", "PBEsol+U relaxation (24 atoms, 36 k-points, spin-polarised, 6 steps): 46 s on 16 vCPUs (AMD EPYC).", "PBEsol+U DFPT Γ-point phonons, permittivity and Born charges with their ground state (24 atoms, 45 k-points, 288-point k-mesh for the field's response in a reduced basis, spin-polarised): 74 min on 32 vCPUs (Intel Xeon).", "PBEsol+U single point with Berry-phase polarisation, 5 runs (24 atoms, 96 k-points, spin-polarised): 2.5 to 8.4 min each on 16 vCPUs (AMD EPYC), summing to 23 min.", "Together these used 107 vCPU-hours."]}}